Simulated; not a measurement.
{"formula": "Bi3FeO6", "space_group": "Cmc2_1", "property": "band gap and magnetic moments under pressure", "method": {"name": "r²SCAN+U (U = 2.5 eV on Fe), from cells of slightly less and more volume with the shape and atoms relaxed, at 0 K", "program": "dft", "known_error": "In our tests of r²SCAN on nine mostly stiff crystals without moments, the gap's dE/d ln V was on average 1.0 eV from the measured one and its dE/dP 7 meV per GPa, though a soft crystal's error per GPa can be many times that, and those tests say nothing of a magnet's slopes."}, "notes": ["The slopes leave out spin–orbit coupling, which can change them.", "The remaining notes are on the crystal's structure and ground state.", "In our tests on oxides, the gap in r²SCAN with a U missed measured ones by 0.5 eV on average, and was about as often too wide as too narrow.", "With spin–orbit coupling a gap in r²SCAN+U is usually too narrow, so it needn't be nearer the real one than the gap without.", "r²SCAN+U can choose the wrong magnetic order, or give one to a crystal that really has none."], "caution": "Some of these results are doubtful; see the notes after them.", "structure": {"cell": {"a": 9.514, "b": 11.79, "c": 5.501}, "sites": [["Bi", "4a", 0, 0.1028, 0], ["Bi", "8b", 0.193, 0.3836, -0.0131], ["Fe", "4a", 0, 0.3062, 0.5401], ["O", "4a", 0, 0.2743, 0.2079], ["O", "4a", 0, 0.442, 0.72], ["O", "8b", 0.1526, 0.0342, 0.2521], ["O", "8b", 0.163, 0.2468, 0.701]], "relaxed_in": "r²SCAN+U (U = 2.5 eV on Fe)", "starting_structure": "a calculated one from the Alexandria database"}, "values": {"gap_slope_with_pressure_meV_per_GPa": -8.3, "gap_slope_with_log_volume_eV": 0.41, "least_direct_gap_slope_with_log_volume_eV": -0.23, "log_moment_slope_with_log_volume": 0.01, "hydrostatic_bulk_modulus_GPa": 49.9}, "ground_state": {"method": "r²SCAN+U", "program": "dft", "energy_above_hull_meV_per_atom": 70, "band_gap_eV": 2.28, "band_gap_with_spin_orbit_eV": 2.13, "magnetic_order": "antiferromagnetic"}, "notes_on_the_results": {"notes": ["With 2% less and more volume (steps of 0.02 in ln V), and the shape and atoms relaxed, in the same magnetic order, the pressure changes by +1.12 and −0.87 GPa, which is a bulk modulus of 49.9 GPa. Each 1% of volume changes a by 0.39%, b by 0.65% and c by −0.04%.", "The r²SCAN+U gap changes by −4 meV when squeezed and by +12 meV when stretched, so dE/d ln V is 0.41 eV and dE/dP is −8.3 meV per GPa. The two sides differ, so that slope is rough.", "The least direct gap changes by +6 meV when squeezed and by −4 meV when stretched, so its dE/d ln V is −0.23 eV and its dE/dP is 4.6 meV per GPa.", "The integral of the spin density's size, which is 0.50 μB per atom, changes by −0.02% when squeezed and by +0.03% when stretched, so d ln m/d ln V is 0.01.", "A small strain leads to a lower energy, so the structure may be unstable, and these results are for it with its symmetry kept.", "A slope of under 1 eV in the volume is within the method's error, so even its sign is unsure."]}, "run_times": {"this_property": ["r²SCAN+U relaxation in a fixed cell, 6 runs (20 atoms, 120 k-points, spin-polarised): from 78 s (5 steps) to 2.2 min (7 steps) on 16 vCPUs (AMD EPYC), summing to 9.9 min.", "r²SCAN+U single point with band energies, 3 runs (20 atoms, 120 k-points, spin-polarised): from 37 s (bands at 53 k-points) to 49 s (bands at 50 k-points) on 16 vCPUs (AMD EPYC), summing to 2.1 min.", "Together these used 3.2 vCPU-hours."]}}